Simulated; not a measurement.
{"molecule": "In(OH2)", "what": "The cross section and rate for the ionisation of aquaindium by electrons, with its polarisability, in the gas", "formula": "H2InO", "ligands": {"OH2": "aqua"}, "about": "Each species is calculated as one molecule in vacuum, in its lowest form found. Molecules are chosen to fill series, and some have never been made.", "series": ["The ions of M(OH2), in the gas", "The ions of InL (L neutral), in the gas", "The ions of InHₙ(OH2), in the gas", "The ions of InMeₙ(OH2), in the gas", "The ions of InClₙ(OH2), in the gas"], "method": {"structure": "The lowest form found of the neutral, a doublet, from starts that the learned potential OrbMol-v2 proposed. It was relaxed in ωB97X-D3(BJ), in PySCF.", "cross_section": "The binary-encounter-Bethe (BEB) model of Kim and Rudd (Phys. Rev. A 50, 3954), a formula with no fitted constant, on the binding and kinetic energies of Hartree–Fock orbitals from PySCF 2.15.1. Those are in def2-TZVP. The level with the largest share (100%) of the orbital that ωB97X-D3(BJ)'s ion lacks is moved to ωB97M-V's vertical ionisation energy, as is any that lies above that, and the others keep Hartree–Fock's energies, which are often too deep. The rates depend strongly on those levels, so they're rougher than the peak. It's the total over all the ions that a collision gives, but leaves out excitation followed by autoionisation. Orbitals of like energies are listed together. Atoms beyond Ne have that basis uncontracted, and SBKJC core potentials, after Huo and Kim (Chem. Phys. Lett. 319, 576). Ionisation from those cores is left out.", "on_G₀W₀'s_levels": "The same sum, on ωB97X-D3(BJ)'s orbitals in that basis, with their binding energies from PySCF's G₀W₀ (density-fitted, by analytic continuation), and with no level moved. Each estimates a band of the photoelectron spectrum, without spin–orbit coupling, though beyond about 20 eV a real band often breaks up into satellites. Levels that DFT puts deeper than 40 eV only keep DFT's energies, and are marked so. A level's make-up is Löwdin's, in the free atoms' orbitals. Each spin has levels of its own, which only roughly stand for the ion's multiplets.", "dipole_and_polarisability": "ωB97M-V without its VV10 term, in PySCF, with all electrons in x2c-TZVPPall and diffuse functions. The polarisability is the electronic part alone, from the dipole in small static fields."}, "checks_against_measurements": ["On 13 measured peak cross sections of main-group molecules (etchants, CO2 and halides of Si, Ga, Ge and Sn), BEB on Hartree–Fock's levels is off by a mean of 1.54 Å² (20.6%), and it misses the limits that were set beforehand (20% in values, 50% in their differences, and 85% of those with the right sign). Its mean signed error is -9.8%, and its largest is 3.71 Å². Its differences between related molecules are 38% off, and 10 of the 11 that are clearly not zero have the right sign. On those 13, BEB on G₀W₀'s levels is off by 22.7%, and misses the limits too. On 7 more (alcohols, oxides of nitrogen and C2H2), which are too few to judge, the two are off by 12.5% and 20.6%, or 16.1% and 19.5% with a rough value for SiMe4.", "The rates, and the cross sections away from the peak, aren't checked.", "On 240 measured photoelectron bands up to 20 eV, of 50 small closed-shell molecules with no metal (matched in order), G₀W₀ is off by a mean of 0.24 eV (1.6%) and at most 1.0 eV, which passes the limit of 3% that was set beforehand. On 58 measured first bands of closed shells, many with heavy atoms, G₀W₀ is off by a mean of 0.15 eV (1.3%) and at most 0.5 eV, which passes the limit of 3% that was set beforehand. Radicals' aren't checked.", "On 16 measured polarisabilities (of hydrides, halides, three metallocenes and OsO4), ωB97M-V is off by a mean of 0.31 Å³ (3.6%), which passes the limit of 6% that was set beforehand, as do its trends. It had no case like this one, so this counts as unchecked."], "vertical_ionisation_energy_eV": {"ωB97M-V": 5.05, "PBE0-D3(BJ)": 5.1, "r²SCAN-D4": 5.19, "B2GP-PLYP-D3(BJ)": 5.01, "CCSD(T)": 5.05}, "Hartree–Fock_orbitals_[binding_eV,kinetic_eV,electrons]": [[4.9, 10.4, 1, "moved to the ionisation energy"], [9.0, 18.3, 1], [10.4, 18.5, 1], [15.2, 60.7, 2], [17.4, 56.4, 2], [20.8, 49.0, 2], [26.8, 123.0, 10], [38.0, 71.5, 2], [96.3, 89.6, 6], [143.7, 59.8, 2], [560.8, 794.4, 2]], "BEB_cross_section_Å²": {"8 eV": 1.81, "10 eV": 2.76, "12 eV": 3.68, "15 eV": 4.7, "20 eV": 5.88, "30 eV": 7.18, "50 eV": 8.05, "70 eV": 8.0, "100 eV": 7.51, "200 eV": 5.92, "500 eV": 3.58, "1000 eV": 2.22}, "its_peak": {"eV": 57, "Å²": 8.08}, "BEB_rate_coefficient_for_Maxwellian_electrons_m³_per_s": {"kT = 2 eV": {"value": 3.9e-15, "with_the_methods'_highest_and_lowest_ionisation_energies": [3.5e-15, 4.1e-15]}, "kT = 3 eV": {"value": 1.2e-14, "with_the_methods'_highest_and_lowest_ionisation_energies": [1.1e-14, 1.3e-14]}, "kT = 5 eV": {"value": 3.6e-14, "with_the_methods'_highest_and_lowest_ionisation_energies": [3.4e-14, 3.7e-14]}, "kT = 10 eV": {"value": 9.8e-14, "with_the_methods'_highest_and_lowest_ionisation_energies": [9.5e-14, 9.9e-14]}}, "on_G₀W₀'s_levels": {"G₀W₀_levels_[binding_eV,kinetic_eV,electrons,make-up]": [[4.9, 11.5, 1, "96% In 5p"], [9.7, 22.0, 1, "92% In 5s"], [10.5, 22.8, 1, "90% In 5s"], [13.6, 60.4, 2, "96% O 2p"], [15.9, 56.4, 2, "78% O 2p"], [19.9, 50.1, 2, "69% O 2p, 28% H 1s"], [23.5, 121.7, 8, "100% In 4d"], [23.7, 121.3, 2, "100% In 4d"], [33.5, 71.9, 2, "70% O 2s, 25% H 1s"], [84.1, 89.9, 6, "100% In 4p", "DFT's"], [127.2, 60.5, 2, "100% In 4s", "DFT's"], [524.1, 793.8, 2, "100% O 1s", "DFT's"]], "BEB_cross_section_Å²": {"8 eV": 1.94, "10 eV": 2.79, "12 eV": 3.62, "15 eV": 4.63, "20 eV": 5.86, "30 eV": 7.4, "50 eV": 8.46, "70 eV": 8.47, "100 eV": 8.03, "200 eV": 6.39, "500 eV": 3.89, "1000 eV": 2.41}, "its_peak": {"eV": 60, "Å²": 8.53}, "BEB_rate_coefficient_for_Maxwellian_electrons_m³_per_s": {"kT = 2 eV": 4.2e-15, "kT = 3 eV": 1.3e-14, "kT = 5 eV": 3.7e-14, "kT = 10 eV": 1e-13}, "agreement": "Its first level, at 4.89 eV, is 1% below ωB97M-V's vertical ionisation energy without its spin–orbit shift. Its peak is 6% above that on Hartree–Fock's levels, and its rate at kT = 3 eV is 3% above theirs."}, "in_ωB97M-V": {"dipole_moment_D": 3.4, "mean_polarisability_Å³": 13.7}, "atoms_in_ωB97X-D3(BJ)_Å": "In 0.000 0.000 0.000; O -0.444 2.324 -1.178; H -0.178 3.155 -0.773; H -1.256 2.492 -1.666", "run_times": ["ωB97X-D3(BJ) relaxations of a neutral species, with its vibrations, and its single points in four functionals and with spin–orbit coupling, and its ions at that structure, its Hartree–Fock orbitals and its dipole in small fields, in PySCF (4 atoms): 230 s on 4 vCPUs (AMD EPYC).", "ωB97X-D3(BJ) single points of a neutral and its cation, with the neutral's Hartree–Fock orbitals and G0W0 levels, in PySCF (4 atoms): 15 s on 4 vCPUs (AMD EPYC)."]}